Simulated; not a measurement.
{"formula": "AgTaO3", "space_group": "P4/mbm", "property": "band gap under pressure", "method": {"name": "r²SCAN, from cells of slightly less and more volume with the shape and atoms relaxed, at 0 K", "program": "dft", "known_error": "In our tests of r²SCAN on nine mostly stiff crystals without moments, the gap's dE/d ln V was on average 1.0 eV from the measured one and its dE/dP 7 meV per GPa, though a soft crystal's error per GPa can be many times that."}, "notes": ["The slopes leave out spin–orbit coupling, which can change them.", "The remaining notes are on the crystal's structure and ground state.", "r²SCAN puts Cu's and Ag's filled d levels too high, so such a compound's gap is typically 0.8 to 1.5 eV too narrow, and can close."], "values": {"gap_slope_with_pressure_meV_per_GPa": -24.1, "gap_slope_with_log_volume_eV": 4.54, "least_direct_gap_slope_with_log_volume_eV": 4.54, "hydrostatic_bulk_modulus_GPa": 189}, "structure": {"cell": {"a": 5.537, "c": 3.964}, "sites": [["Ag", "2c", 0, 0.5, 0.5], ["Ta", "2a", 0, 0, 0], ["O", "2b", 0, 0, 0.5], ["O", "4g", 0.2044, 0.7044, 0]], "relaxed_in": "r²SCAN", "starting_structure": "a calculated one from the Open Quantum Materials Database"}, "ground_state": {"method": "r²SCAN", "program": "dft", "energy_above_hull_meV_per_atom": 2, "band_gap_eV": 2.09, "band_gap_with_spin_orbit_eV": 2.02, "magnetic_order": "none"}, "notes_on_the_results": {"notes": ["With 2% less and more volume (steps of 0.02 in ln V), and the shape and atoms relaxed, the pressure changes by +3.93 and −3.61 GPa, which is a bulk modulus of 189 GPa. Each 1% of volume changes a by 0.38% and c by 0.23%.", "The r²SCAN gap changes by −91 meV when squeezed and by +90 meV when stretched, so dE/d ln V is 4.54 eV and dE/dP is −24.1 meV per GPa.", "The gap stays direct, so the least direct gap has nearly the same slope."]}, "run_times": {"this_property": ["r²SCAN relaxation in a fixed cell, 5 runs (10 atoms, 300 k-points): from 6 s (1 step) to 16 s (3 steps) on 4 vCPUs (AMD EPYC), summing to 53 s.", "r²SCAN single point with band energies, 3 runs (10 atoms, 72 k-points, bands at 39 k-points): 4 to 8 s each on 4 vCPUs (AMD EPYC), summing to 17 s.", "Together these used 4.7 vCPU-minutes."]}}